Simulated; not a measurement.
{"material": "amorphous Sb₂₇Ge₅Te₅₆S₁₂", "nominal_atomic_percent": {"Ge": 5.0, "S": 12.0, "Sb": 27.0, "Te": 56.0}, "how_its_cells_were_made": "A learned potential (a NEP) cooled 6 melts of about 100 atoms (starting temperature 1200 K) at 0.7 K/ps, under 0.3 GPa, and another, PET-MAD, annealed them. VASP, in r²SCAN+rVV10 without spin, then relaxed each glass's atoms and volume at 0 K. The melts were cooled under a load, which was chosen to bring six trial glasses near their measured densities. So fast a quench leaves more disorder than a real glass has, and the composition may really crystallise or unmix.", "cell": "Number 5 of 6. One cell's values scatter about the glass's.", "atoms_in_the_cell": {"Ge": 5, "S": 12, "Sb": 26, "Te": 55}, "structure": {"method": "A learned potential's quench, last relaxed in r²SCAN+rVV10 by our DFT code.", "cubic_cell_side_angstrom": 14.964, "positions_angstrom": {"Ge": [[0.01, 1.71, 2.43], [12.36, 13.73, 10.06], [1.17, 7.56, 14.49], [1.15, 8.6, 8.46], [4.91, 1.13, 14.78]], "S": [[1.24, 10.8, 8.78], [8.59, 5.13, 4.74], [13.78, 5.12, 2.07], [1.25, 14.84, 2.64], [10.0, 1.88, 5.51], [8.37, 10.82, 5.65], [10.14, 12.63, 2.72], [2.63, 9.01, 13.47], [1.81, 7.81, 10.39], [0.14, 2.26, 0.28], [5.73, 9.32, 0.03], [0.68, 5.19, 7.88]], "Sb": [[10.25, 10.44, 0.59], [14.54, 11.43, 12.89], [4.32, 10.05, 6.24], [7.72, 11.54, 3.41], [0.84, 2.79, 7.82], [3.96, 4.52, 6.63], [9.68, 8.72, 5.25], [1.08, 5.41, 10.5], [13.91, 14.71, 5.97], [11.78, 3.04, 4.25], [3.35, 10.2, 0.68], [4.51, 11.62, 9.56], [7.16, 10.65, 12.48], [8.81, 3.68, 6.73], [6.68, 14.8, 11.36], [9.49, 14.22, 1.01], [8.48, 12.01, 8.73], [1.58, 14.18, 14.69], [13.94, 8.28, 5.07], [13.93, 11.25, 7.92], [6.05, 4.35, 12.41], [4.69, 7.26, 14.18], [3.24, 1.11, 3.73], [13.77, 4.31, 14.72], [11.69, 6.56, 2.03], [6.7, 3.9, 3.51]], "Te": [[1.42, 13.32, 11.92], [9.78, 6.18, 13.76], [5.01, 9.97, 3.55], [3.04, 1.84, 13.04], [6.09, 13.68, 8.38], [2.7, 12.45, 5.06], [9.99, 8.84, 13.05], [14.65, 14.02, 8.75], [12.38, 11.21, 10.61], [4.15, 3.05, 1.42], [7.26, 5.47, 14.81], [0.01, 11.67, 5.08], [7.76, 12.08, 0.03], [0.55, 11.73, 0.76], [13.09, 9.19, 1.6], [13.25, 5.98, 11.01], [11.16, 2.92, 14.75], [6.73, 9.81, 9.42], [11.43, 13.3, 6.27], [13.11, 2.29, 7.15], [7.3, 1.39, 13.79], [12.01, 10.29, 4.52], [7.09, 14.02, 4.74], [6.34, 7.7, 5.79], [2.61, 14.82, 6.47], [13.6, 8.12, 7.93], [1.87, 5.27, 13.59], [13.61, 8.03, 14.03], [7.31, 0.48, 2.42], [8.88, 8.62, 2.26], [2.06, 7.99, 1.94], [0.37, 2.21, 10.68], [8.92, 12.71, 11.46], [11.85, 0.13, 12.22], [3.8, 1.03, 10.5], [11.88, 6.34, 4.88], [9.28, 6.82, 9.28], [1.32, 3.23, 4.16], [5.53, 7.01, 11.52], [12.91, 13.38, 14.2], [10.49, 14.69, 8.46], [9.96, 3.84, 2.09], [10.97, 4.92, 8.15], [10.27, 9.19, 8.18], [4.72, 12.16, 12.32], [12.85, 3.2, 11.37], [4.08, 3.71, 9.64], [8.58, 3.97, 11.19], [12.65, 0.64, 3.04], [5.57, 2.34, 5.64], [4.81, 6.08, 4.07], [2.46, 7.93, 6.31], [4.25, 13.72, 0.69], [6.12, 5.81, 7.93], [7.78, 1.83, 9.6]]}}, "density": {"method": "The volume that VASP's r²SCAN+rVV10 gave after the learned potential's quench.", "known_error": "It was about 4% under the measured density in 32 chalcogenide glasses and films.", "g_per_cm3": 5.42}, "thermal_conductivity": {"method": "Calculated by the harmonic theory of Allen and Feldman, in r²SCAN+rVV10 without spin, by our plane-wave PAW DFT code. That relaxed the cell's atoms again at its volume, to 0.003 eV/Å, and found its force constants by perturbation theory, at 300 eV and Γ. They were interpolated to 4×4×4 wavevectors, with the long-ranged forces of the Born charges. A mode's diffusivity sums its couplings to the others by the heat flux, and we gave that sum's delta function a Gaussian's standard deviation of 0.3 meV, which is four spacings of the lower half of the modes. The modes have Bose–Einstein statistics, and the structure is frozen at every temperature. Anharmonicity, the long free paths of sound waves, any electrons' heat and a film's interfaces are left out.", "known_error": "It usually reads low, and it failed its check on changes. For about 35 chalcogenide glasses and films at room temperature, it gave a median of about 0.75 of the measured value, and 0.6 to 1.15 for eight in ten. Most bulk selenides read about 0.7, as did Ge₂Sb₂Te₅, the best-measured film, while one laboratory's films and two Te-rich glasses mostly read high. It followed the changes among bulk Ge–Ga–Se glasses, but among like tellurides it did worse than assuming none. Other temperatures are unchecked, and many such glasses soften or crystallise below 600 K.", "at_300_k_w_per_m_k": 0.139, "along_x_y_and_z_at_300_k_w_per_m_k": [0.134, 0.149, 0.134], "by_temperature_w_per_m_k": {"100 K": 0.13, "150 K": 0.135, "200 K": 0.137, "250 K": 0.138, "300 K": 0.139, "400 K": 0.139, "500 K": 0.14, "600 K": 0.14}}, "dielectric_response": {"method": "Perturbation theory in r²SCAN+rVV10 by our DFT code, on one shifted k-point, with the ions' part from the harmonic modes at Γ. One soft mode can dominate that part in a cell.", "known_error": "These weren't checked against measurements, and defect levels in a quenched cell's gap can inflate them. In 99 chalcogenide cells the electronic constant was a median 6% above that of a method in VASP, and the static one 9%. In this cell, the program warned that the k-points may be too few for this response.", "electronic_dielectric_constant": 16.2, "static_dielectric_constant": 36.2, "mean_born_charges_e": {"Ge": 2.4, "S": -2.69, "Sb": 3.59, "Te": -1.33}}, "run_times": ["r²SCAN+rVV10 relaxation, perturbation theory with a field and Allen–Feldman sums in our DFT code (98 atoms): 1,347 s on 16 vCPUs (Intel Xeon)."]}